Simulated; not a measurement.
{"formula": "V2Fe4Al3", "space_group": "P-3m1", "property": "plasma frequency and Fermi velocity", "method": {"name": "r²SCAN", "program": "The DFT code and BoltzTraP2 26.3.1", "known_error": "In our tests on 28 metals, its plasma frequencies missed the measured ones by 13% in the median and were mostly too high, most of all in the magnets Fe and FeSn, at 1.7 and 2.6 times the measured."}, "notes": ["BoltzTraP2 interpolated the bands from 1938 irreducible k-points. The sums over the Fermi surface are at 300 K, without spin–orbit coupling, averaged over magnetic domains. The plasma frequency is Drude's, unscreened. All electrons are taken to have one mean free path λ, which isn't calculated. Correlations that make electrons heavier are left out.", "These are the figures of the magnetic order that is given, and can change much with that order.", "The remaining notes are on the crystal's structure and ground state.", "r²SCAN puts the magnetic metals Cr, Fe and Co too low in energy beside many of their compounds, so one that has been made can seem unstable, most of all where that element is among its competing phases.", "r²SCAN can give a metal moments that are too large, or that the real one lacks, and can choose the wrong order."], "caution": "The crystal's structure or ground state is in some doubt; see the notes after the results.", "structure": {"cell": {"a": 4.114, "c": 7.59}, "sites": [["V", "2d", "1/3", "2/3", 0.2112], ["Fe", "2c", 0, 0, 0.339], ["Fe", "2d", "1/3", "2/3", 0.8932], ["Al", "1a", 0, 0, 0], ["Al", "2d", "1/3", "2/3", 0.5707]], "relaxed_in": "r²SCAN", "starting_structure": "a calculated one from the Alexandria database"}, "values": {"plasma_frequency_eV": 2.31, "rms_fermi_velocity_1e5_m_per_s": 2.31, "resistivity_times_mean_free_path_1e-16_ohm_m2": 24.0, "lowest_plasma_frequency_eV": 2.22, "highest_plasma_frequency_eV": 2.47, "resistivity_times_mean_free_path_along_best_axis_1e-16_ohm_m2": 20.7, "resistivity_times_mean_free_path_along_worst_axis_1e-16_ohm_m2": 26.1}, "ground_state": {"method": "r²SCAN", "program": "dft", "energy_above_hull_meV_per_atom": 35, "magnetic_order": "antiferromagnetic"}, "notes_on_the_results": {"notes": ["The plasma frequency is 2.22 eV in the ab plane and 2.47 along c, with a root mean square of 2.31. On their own k-mesh, these sums have 0.47 states per eV and atom at the Fermi level.", "The resistivity times λ is 26.1 × 10⁻¹⁶ Ω m² in the ab plane and 20.7 along c, with a harmonic mean of 24.0.", "The remaining notes are on the crystal's structure and ground state.", "In its magnetic order, a distortion strains the crystal by up to 1.0% and shifts atoms by up to 0.01 Å, which is averaged out in the structure that is given."]}, "run_times": {"this_property": ["r²SCAN single point with band energies, 12 runs (18 atoms, 384 k-points, spin-polarised): from 19 s (bands at 112 k-points) to 1.8 min (bands at 320 k-points) on 16 vCPUs, summing to 10 min.", "BoltzTraP2, band interpolation and Boltzmann transport, 4 runs (18 atoms): from 5 s (14 bands, 112 irreducible k-points) to 22 s (16 bands, 1,938 irreducible k-points) on 4 vCPUs (AMD EPYC), summing to 40 s.", "Together these used 2.8 vCPU-hours."]}}